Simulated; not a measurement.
{"formula": "Ba3SrMo4O16", "space_group": "P1", "property": "dielectric response", "method": {"name": "r²SCAN perturbation theory, at 0 K", "program": "dft", "known_error": "In our tests against measurements, in r²SCAN, electronic permittivities under 5, in transition metals' compounds, were typically 10% off (4 crystals), and static ones under 20 were 4% off (85, mostly measured at room temperature)."}, "notes": ["The indices and the reflectance, at normal incidence, hold well below the gap and above the vibrations, and the polarisability is by Clausius and Mossotti's relation. A single permittivity is a mean over directions, and the single index and the reflectance follow from the mean electronic permittivity. The principal indices are listed lowest first, and the birefringence is their spread.", "Tensors have x along a and y in the plane of a and b, and a Born tensor is that of the atom at its site's listed position, with a row for each direction of the field. An element's sites are numbered in the structure's order.", "The listed frequencies are harmonic, at Γ and transverse, with each degenerate set given once. Stability away from Γ wasn't calculated.", "The static permittivity is for a cell that keeps its shape, so it leaves out any part from a piezoelectric strain.", "The remaining notes are on the crystal's structure and ground state.", "In a wide-gap oxide of Ti, V, Nb, Ta, Mo or W, the gap in r²SCAN is typically 0 to 15% below the measured edge of absorption, by our tests."], "values": {"static_permittivity": 9.46, "electronic_permittivity": 3.4, "ionic_permittivity": 6.07, "refractive_index": 1.84, "principal_refractive_indices": [1.84, 1.845, 1.845], "birefringence": 0.005, "reflectance_below_the_gap": 0.088, "electronic_polarisability_Å3_per_formula_unit": 41.3, "static_permittivity_tensor": [[10.1, 0, -0.02], [0, 8.45, -0.83], [-0.02, -0.83, 9.8]], "electronic_permittivity_tensor": [[3.4, 0, 0], [0, 3.39, -0.01], [0, -0.01, 3.4]], "born_charges_e": [{"site": "Ba1", "mean": 3.05, "tensor": [[3.07, -0.05, 0.11], [0.02, 2.99, -0.06], [-0.12, -0.06, 3.08]]}, {"site": "Ba2", "mean": 3.02, "tensor": [[3.09, -0.04, 0.1], [0.07, 2.94, -0.05], [-0.1, -0.05, 3.03]]}, {"site": "Ba3", "mean": 3.04, "tensor": [[3.03, -0.07, 0.12], [0.07, 3.06, -0.02], [-0.12, -0.03, 3.03]]}, {"site": "Sr", "mean": 2.91, "tensor": [[2.98, -0.02, 0.08], [0.02, 2.8, -0.05], [-0.08, -0.05, 2.96]]}, {"site": "Mo1", "mean": 4.07, "tensor": [[4.01, -0.02, -0.22], [-0.1, 4.13, 0.03], [0.18, 0.02, 4.06]]}, {"site": "Mo2", "mean": 4.12, "tensor": [[4.1, 0.17, -0.15], [-0.06, 4.19, 0.07], [0.2, 0.08, 4.09]]}, {"site": "Mo3", "mean": 4.02, "tensor": [[3.91, 0, -0.08], [-0.02, 4.07, 0.09], [0.09, 0.07, 4.1]]}, {"site": "Mo4", "mean": 4.14, "tensor": [[4.15, 0.1, -0.15], [-0.07, 4.25, 0.04], [0.13, 0.06, 4.02]]}, {"site": "O1", "mean": -1.78, "tensor": [[-1.4, 0.74, -0.46], [0.74, -2.51, 0.79], [-0.53, 0.72, -1.42]]}, {"site": "O2", "mean": -1.77, "tensor": [[-1.3, 0.69, -0.45], [0.64, -2.62, 0.82], [-0.48, 0.77, -1.37]]}, {"site": "O3", "mean": -1.75, "tensor": [[-2.23, -1.1, 0.3], [-1.17, -1.97, 0.11], [0.25, 0.15, -1.07]]}, {"site": "O4", "mean": -1.79, "tensor": [[-2.11, -1.19, 0.34], [-1.2, -2.13, 0.13], [0.27, 0.16, -1.13]]}, {"site": "O5", "mean": -1.75, "tensor": [[-2.16, 0.47, 1.01], [0.51, -1.33, -0.38], [1.04, -0.46, -1.74]]}, {"site": "O6", "mean": -1.81, "tensor": [[-2.22, 0.56, 1.12], [0.6, -1.45, -0.4], [1.07, -0.45, -1.75]]}, {"site": "O7", "mean": -1.78, "tensor": [[-1.38, -0.14, -0.85], [-0.08, -1.16, -0.55], [-0.84, -0.47, -2.82]]}, {"site": "O8", "mean": -1.76, "tensor": [[-1.35, -0.13, -0.85], [-0.09, -1.14, -0.5], [-0.9, -0.46, -2.79]]}, {"site": "O9", "mean": -1.78, "tensor": [[-1.33, -0.07, -0.85], [-0.02, -1.12, -0.49], [-0.84, -0.47, -2.87]]}, {"site": "O10", "mean": -1.78, "tensor": [[-1.42, -0.13, -0.88], [-0.06, -1.18, -0.45], [-0.86, -0.42, -2.73]]}, {"site": "O11", "mean": -1.78, "tensor": [[-2.1, 0.57, 1.09], [0.63, -1.43, -0.46], [1.08, -0.48, -1.8]]}, {"site": "O12", "mean": -1.76, "tensor": [[-2.2, 0.51, 1.02], [0.59, -1.36, -0.45], [1.02, -0.5, -1.73]]}, {"site": "O13", "mean": -1.8, "tensor": [[-2.22, -1.2, 0.32], [-1.2, -2.05, 0.09], [0.3, 0.15, -1.13]]}, {"site": "O14", "mean": -1.75, "tensor": [[-2.16, -1.07, 0.34], [-1.11, -1.96, 0.11], [0.31, 0.18, -1.14]]}, {"site": "O15", "mean": -1.75, "tensor": [[-1.38, 0.71, -0.49], [0.65, -2.43, 0.75], [-0.54, 0.74, -1.44]]}, {"site": "O16", "mean": -1.8, "tensor": [[-1.38, 0.71, -0.5], [0.66, -2.58, 0.83], [-0.53, 0.77, -1.44]]}], "infrared_active_frequencies_cm-1": [60, 70, 75, 77, 82, 83, 88, 89, 101, 104, 107, 108, 112, 117, 121, 123, 124, 130, 137, 138, 141, 147, 148, 153, 160, 163, 177, 181, 191, 202, 205, 211, 216, 278, 288, 314, 315, 318, 320, 323, 325, 330, 336, 340, 353, 362, 364, 367, 368, 373, 376, 379, 380, 796, 798, 800, 800, 802, 812, 813, 814, 818, 836, 844, 901, 903, 906, 907, 911], "permittivity_that_each_adds": [0.01, 0.03, 0.02, 0.02, 0.01, 0.03, 0.12, 0.1, 0.57, 0.79, 0.03, 0.34, 0.17, 0.07, 0.09, 0.19, 0.14, 0.72, 0.01, 0.17, 0.0, 0.51, 0.52, 0.02, 0.01, 0.0, 0.0, 0.0, 0.0, 0.0, 0.0, 0.0, 0.0, 0.21, 0.0, 0.01, 0.09, 0.11, 0.03, 0.0, 0.0, 0.0, 0.0, 0.0, 0.0, 0.0, 0.0, 0.0, 0.0, 0.0, 0.0, 0.05, 0.0, 0.0, 0.01, 0.17, 0.12, 0.01, 0.07, 0.19, 0.21, 0.06, 0.0, 0.0, 0.0, 0.0, 0.0, 0.0, 0.0], "other_optical_frequencies_cm-1": [], "highest_polar_longitudinal_frequency_cm-1": 915}, "measured": ["Measured on Ba3Sr(MoO4)4 (alloy, I41/a): highest zone-centre phonon 892 cm⁻¹ (FT-Raman)."], "structure": {"cell": {"a": 5.561, "b": 7.418, "c": 10.814, "alpha": 72.61, "beta": 75.07, "gamma": 68}, "sites": [["Ba", "1a", 0, 0, 0], ["Ba", "1a", 0.0032, 0.5022, 0.4957], ["Ba", "1a", 0.7504, 0.6244, 0.8725], ["Sr", "1a", 0.7507, 0.1268, 0.3742], ["Mo", "1a", 0.2505, 0.3705, 0.1279], ["Mo", "1a", 0.2509, 0.8815, 0.6182], ["Mo", "1a", 0.5009, 0.755, 0.2526], ["Mo", "1a", 0.5023, 0.2474, 0.743], ["O", "1a", 0.0366, 0.1095, 0.5401], ["O", "1a", 0.0513, 0.6073, 0.0522], ["O", "1a", 0.081, 0.1981, 0.1547], ["O", "1a", 0.1098, 0.6926, 0.6445], ["O", "1a", 0.1848, 0.8163, 0.3503], ["O", "1a", 0.19, 0.3037, 0.8444], ["O", "1a", 0.2941, 0.8854, 0.774], ["O", "1a", 0.3152, 0.3676, 0.2806], ["O", "1a", 0.461, 0.7572, 0.0948], ["O", "1a", 0.4605, 0.2431, 0.5867], ["O", "1a", 0.5539, 0.3141, 0.0201], ["O", "1a", 0.5649, 0.8333, 0.5175], ["O", "1a", 0.6545, 0.4285, 0.7215], ["O", "1a", 0.6596, 0.9318, 0.2333], ["O", "1a", 0.6961, 0.5156, 0.3288], ["O", "1a", 0.7055, 0.0152, 0.8218]], "relaxed_in": "r²SCAN", "starting_structure": "a calculated one from the Materials Project"}, "ground_state": {"method": "r²SCAN", "program": "dft", "energy_above_hull_meV_per_atom": 5, "magnetic_order": "none"}, "notes_on_the_results": {"notes": ["Of the 6.07 that the ions add to the mean permittivity, 0.79 comes from the vibration at 104 cm⁻¹ (kinetic energy 50% O, 19% Mo, 19% Ba and 12% Sr), 0.72 from that at 130 cm⁻¹ (44% Ba, 26% Mo, 15% Sr and 15% O) and 0.57 from that at 101 cm⁻¹ (46% O, 27% Ba and 20% Mo). The lowest vibration that adds 0.1 or more is at 88 cm⁻¹ (50% Ba, 22% O, 14% Mo and 14% Sr), and adds 0.12. The polar vibrations' mean frequency, weighted by what each adds and taken over inverse squares, is 131 cm⁻¹.", "The lowest optical vibration's kinetic energy is 41% Ba, 30% Mo and 21% O, and the highest one's 98% O."]}, "run_times": {"this_property": ["r²SCAN DFPT Γ-point phonons, permittivity and Born charges with their ground state (24 atoms, 24 k-points, further k-points of its own for the field's response): 73 s on 16 vCPUs (AMD EPYC)."]}}